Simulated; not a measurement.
{"formula": "Tl2CeBr5", "space_group": "Pnma", "property": "a calculation that gave no result", "of": {"calculation": "a core-hole calculation", "settings": {"element": "Ce", "functional": "r2scan+u"}}, "method": {"name": "a core-hole calculation in r²SCAN+U, for the crystal as relaxed in r²SCAN+U (U = 1 eV on Ce)", "program": "dft"}, "notes": ["The remaining notes are on the crystal's structure and ground state.", "In our tests on UO₂, CeO₂ and CeF₃, the gap in r²SCAN+U was about 1 to 3 eV too narrow (against the measured gaps in Chen and Kaltsoyannis, J. Phys. Chem. C 126, 11426, 2022; Lukens et al., Chemical Science, 2023; and Itoh et al., Journal of Luminescence, 2009).", "r²SCAN+U can choose the wrong magnetic order, or give one to a crystal that really has none."], "caution": "The crystal's structure or ground state is in some doubt; see the notes after the results.", "structure": {"cell": {"a": 13.401, "b": 9.298, "c": 8.525}, "sites": [["Tl", "8d", 0.1704, 0.0071, 0.0609], ["Ce", "4c", 0.0057, 0.25, 0.5749], ["Br", "4c", 0.0052, 0.25, 0.9298], ["Br", "4c", 0.1876, 0.25, 0.381], ["Br", "4c", 0.2912, 0.25, 0.8412], ["Br", "8d", 0.0746, 0.5453, 0.6723]], "relaxed_in": "r²SCAN+U (U = 1 eV on Ce)", "starting_structure": "a calculated one from the Alexandria database"}, "ground_state": {"method": "r²SCAN+U", "program": "dft", "energy_above_hull_meV_per_atom": 0, "magnetic_order": "ferromagnetic", "kind_of_order_is_decided_in_this_method": false}, "notes_on_the_results": {"notes": ["The electrons did not reach self-consistency.", "The remaining notes are on the crystal's structure and ground state.", "The magnetic order is undecided, since the lowest states are too close to rank with confidence.", "The gap depends on the order: in r²SCAN+U and on the same k-points, another state, with opposed spins and no net moment, has a gap that is 0.07 eV wider."]}, "run_times": {"this_calculation": ["r²SCAN+U single point (32 atoms, 8 k-points, spin-polarised): 2.9 min on 4 vCPUs (Intel Xeon).", "PBEsol+U DFPT permittivity and Born charges with their ground state (32 atoms, 24 k-points, 144-point k-mesh for the field's response in a reduced basis, spin-polarised): 15 min on 32 vCPUs (Intel Xeon).", "pydefect, image-charge correction: 2 s on 4 vCPUs (AMD EPYC).", "r²SCAN+U ΔSCF core-level binding energy from a ground state and a core-hole run, with its SCF unconverged (64 atoms, 4 k-points, spin-polarised): 16 min on 16 vCPUs (Intel Xeon).", "Together these used 13 vCPU-hours."]}}